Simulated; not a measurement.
{"formula": "Sr2RhPd4Sn3", "space_group": "P-4m2", "property": "orbital make-up of the electronic states", "method": {"name": "r²SCAN, with Löwdin's projections of the states", "program": "our DFT code", "known_error": "In our tests on 61 crystals, our DFT code and VASP agreed within 0.05 eV on a centre and 1 point on a share nine times in ten, but another choice of orbitals often changes a share by 10 to 60% of itself, and typically moves a centre by 0.1 eV, or by 0.3 for an early metal's d and 0.7 for a metal's p."}, "notes": ["Our DFT code projects the states on free atoms' orbitals, made orthogonal by Löwdin's method, and our own script averages over energy, so counts and shares are approximate.", "A shell's centre is the mean energy of the middle 80% of its filled states, over all its element's atoms, and its marks are the means around their 10% and 90% points. Its count includes its share of the bonds, so a formally empty shell has one too.", "Energies are from the Fermi level, and states are counted down to −12 eV, or −17 for Sn 5s and Sn 5p. A shell may have gaps between its marks, so its centre is a mean and needn't be a level. Weight in a distant band can pull a mark far out, and the centre too.", "Densities of states are of both spins, and are converged to about 5%, except beside narrow peaks and in dips. Those at the Fermi level are averaged over about 0.1 eV, so beside a steep edge they take in its tail.", "The rest of the states lies in shells that aren't named, such as most elements' outer s, or in no orbital, as between the atoms. Most metals' empty p shells aren't projected on, so their neighbours' counts and shares take in part of that weight.", "The empty d shell of Sr is projected on for the shares, and not for the counts.", "The d shell of Sr is wide enough to take in part of the neighbours' states, so its weight at the Fermi level can be too high.", "These states are calculated without spin–orbit coupling, which would split Sn 5p."], "values": {"filled_shells": {"Rh 4d": {"electrons_per_atom": 8.5, "centre_eV": -1.6, "lower_mark_eV": -3.7, "upper_mark_eV": -0.4}, "Pd 4d": {"electrons_per_atom": 9.4, "centre_eV": -3.24, "lower_mark_eV": -4.4, "upper_mark_eV": -1.8}, "Sn 5s": {"electrons_per_atom": 1.5, "centre_eV": -7.68, "lower_mark_eV": -8.8, "upper_mark_eV": -2.2}, "Sn 5p": {"electrons_per_atom": 2.9, "centre_eV": -2.88, "lower_mark_eV": -4.7, "upper_mark_eV": -0.4}}, "states_at_the_fermi_level_per_eV_per_atom": 0.74, "mean_states_per_eV_per_atom_in_ranges_from_the_fermi_level": {"−1.5 to 0 eV": 0.81, "−0.3 to 0 eV": 0.8, "0 to 0.3 eV": 0.59, "0 to 1.5 eV": 0.49}, "shares_at_the_fermi_level_percent": {"Rh 4d": 27, "Sn 5p": 26, "Pd 4d": 23, "Sr 4d": 13, "Sn 5s": 3, "the rest": 8}, "states_at_the_fermi_level_per_eV_per_atom_of_its_element": {"Sr 4d": 0.48, "Rh 4d": 2.01, "Pd 4d": 0.42, "Sn 5s": 0.083, "Sn 5p": 0.65}}, "structure": {"cell": {"a": 4.386, "c": 11.428}, "sites": [["Sr", "2g", 0, 0.5, 0.2376], ["Rh", "1a", 0, 0, 0], ["Pd", "1c", 0.5, 0.5, 0.5], ["Pd", "1d", 0, 0, 0.5], ["Pd", "2g", 0, 0.5, 0.861], ["Sn", "1b", 0.5, 0.5, 0], ["Sn", "2g", 0, 0.5, 0.6302]], "relaxed_in": "r²SCAN", "starting_structure": "a calculated one from the Alexandria database"}, "ground_state": {"method": "r²SCAN", "program": "our DFT code", "energy_above_hull_meV_per_atom": 108, "magnetic_order": "none"}, "notes_on_the_results": {"notes": ["Within 1.5 eV of the Fermi level the density of states, per eV and atom and averaged over about 0.1 eV, is highest (1.18) at −1.10 eV. It stays above half of that from −1.63 to +0.13 eV, which reaches beyond those 1.5 eV. Within 1.5 eV of the Fermi level it is lowest (0.39) at +1.20 eV."]}, "run_times": {"this_property": ["Our DFT code, r²SCAN single point with density of states, 2 runs (10 atoms, 192 k-points, 1,350-point k-mesh for the density of states): 28 to 33 s each on 16 vCPUs (AMD EPYC).", "Of these, the runs added for the analysis of the shells (methods run: r²SCAN) used 7.5 vCPU-minutes.", "Of these, the runs added for the analysis of the Fermi level (methods run: r²SCAN) used 8.8 vCPU-minutes.", "A calculation may also rest on runs that weren't added for it."]}}